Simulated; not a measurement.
{"property": "XPS core-level shifts at a defect", "host": "α-quartz SiO₂", "formula": "SiO2", "space_group": "P3_221", "defect": "F on a site of O", "symbol": "F_O(+1)", "charge": 1, "series": ["Core-level shifts of the host's atoms around a guest on a site of O in α-quartz SiO₂"], "method": "Every value is calculated by DFT, and not measured, in the plane-wave PAW program VASP 6.6.1. The cell has 144 sites, on a lattice from r²SCAN in our DFT code, with one mean-value k-point, a cutoff of 410 eV and the PAW files F, O and Si_GW. The start is the lowest state of this charge in an earlier search of many sites, shapes and spins, in r²SCAN and HSE06. Its relaxation is in the meta-GGA r²SCAN, as a closed shell. That state's bonds, charges and core levels are used to choose at most three atoms, within 5.5 Å of the defect. On that structure, r²SCAN, the screened hybrid HSE06 and the GGA PBEsol give each one's binding energy as the difference of two total energies (ΔSCF), without and with a whole core hole. Its electron leaves the cell, the valence electrons relax, and the atoms and the other core electrons are held. The hole has no spin, and there is no spin–orbit coupling. Such an energy holds a constant of the PAW file, so only its shift is given, from a reference in the same supercell. Our own code aligns each cell with the perfect one by its far atoms' core levels, and takes out the potential of a charged defect's images, as Kumagai and Oba's point charges (Phys. Rev. B 89, 195205) in the crystal's calculated static permittivity. Bader charges are from critic2, with the smooth valence density summed in the whole density's basins, so they can differ from all-electron ones. The warm-ups start from neutral atoms' density, which in a charged cell draws a harmless warning from VASP's mixer (BRMIX).", "definitions": "A positive shift is to a higher binding energy. It's that between two peaks of one sample, with one Fermi level, in the limit of few defects. A defect that moves the Fermi level also moves all the peaks together, which isn't counted. A charged defect's own potential is counted, with no screening by free carriers or by a nearby defect of the other sign. The initial-state part is from the Kohn–Sham core level in the ground state, and the screening part is the rest, which is negative where the electrons screen the hole better than at the reference. The final state is the one that an SCF with a closed shell reached, and there are no satellites, widths or intensities. Few atoms lie beside a dilute defect, so a shift doesn't show that its peak could be seen. A small v is a vacancy.", "lab_check": "This method missed its lab check, whose mark was a mean miss of 25%. On 36 shifts of a host's atom with one or two known bonds changed, r²SCAN's mean miss was 0.63 eV, or 56% of the measured shifts' mean size (59% in HSE06 and 52% in PBEsol). Of the 34 that were measured at 0.3 eV or more, it gave 33 the right sign and 1 almost no shift, but it gave the smaller shift of Si–H in silicon the wrong sign. All are lines of O, C, Si, Ge or As, so no metal's line was checked, and none was measured at a lone defect in a bulk crystal. They are of the same bond at a surface, at an interface or in a film, where its strain, screening and charge differ. Our shift was too large in 13 of the 14 where our defect was charged (mostly O–H), and too small in 15 of the 22 where it was neutral. On 6 shifts between two forms of a guest, mostly in heavily doped or implanted samples, r²SCAN's mean miss was 2.55 eV (89%), with every sign right. Most of that miss is from two shifts in SiO₂ between forms of opposite charge, which it made about 2.5 times too large.", "known_error": "In our tests in r²SCAN, a cell about twice as large moved 35 shifts at 16 charged defects by a mean 0.02 eV (1.5% of their mean size) and at most 0.08, and 12 shifts at 6 neutral ones by a mean 0.04 eV (6%) and at most 0.15, at a deep defect in silicon. A cutoff of 600 eV with harder PAW files for the light elements moved 20 shifts by a mean 0.01 eV (0.7%). Like atoms' core levels in the perfect cells differ by up to 0.04 eV, and mostly by under 0.01, so a shift of under 0.1 eV means little. Searching 61 defects again, with three times the random moves, found a lower state at 7 of their 183 stable charges (4%).", "notes": ["F's own line isn't given, as this defect is the reference for F's other forms in this crystal.", "In our tests on a few gas molecules, the frozen core of this PAW file for Si made Si 2p shifts about 10% larger than all-electron ΔSCF's in PySCF with bonds to F or Cl, and about 20% with bonds to O."], "lines": [{"line": "Si 2p", "atom": "Si3", "which": "the Si whose bonds the defect changes most, or one of several such, which is on or near a site of its own, 1.8 Å from the nearest part of the defect", "neighbours_in_r²SCAN": "3 O at 1.57 to 1.58 Å and 1 F at 1.77 Å", "Bader_charge_in_r²SCAN_e": 3.23, "against": "the line of Si in the perfect crystal", "shift_eV": {"r²SCAN": 2.21, "HSE06": 2.25, "PBEsol": 2.12}, "agreement_between_methods": "The three methods agree on the sign. They span 0.13 eV, or 6% of their mean size.", "parts_in_r²SCAN_eV": {"initial_state": 2.17, "screening": 0.04}, "alignment_and_images_included_in_r²SCAN_eV": 0.72, "reference_sites_in_r²SCAN": [{"neighbours": "4 O at 1.61 to 1.62 Å", "Bader_charge_e": 3.23}]}, {"line": "O 1s", "atom": "O7", "which": "of the O at and around the defect, the one with the largest initial-state shift, which is on or near a site of its own, 2.6 Å from the nearest part of the defect", "neighbours_in_r²SCAN": "2 Si at 1.58 to 1.64 Å", "Bader_charge_in_r²SCAN_e": -1.6, "against": "the line of O in the perfect crystal", "shift_eV": {"r²SCAN": 1.55, "HSE06": 1.56, "PBEsol": 1.51}, "agreement_between_methods": "The three methods agree on the sign. They span 0.05 eV, or 3% of their mean size.", "parts_in_r²SCAN_eV": {"initial_state": 1.54, "screening": 0.01}, "alignment_and_images_included_in_r²SCAN_eV": 0.71, "reference_sites_in_r²SCAN": [{"neighbours": "2 Si at 1.61 to 1.62 Å", "Bader_charge_e": -1.62}]}], "structure_in_r²SCAN": {"shape": "One F lies on a 2-fold site of O, with 2 Si at 1.74 to 1.77 Å.", "largest_force_eV_per_Å": 0.02, "triplet_above_the_closed_shell_at_this_structure_and_k_point_eV": 6.77, "nearest_and_most_shifted_atoms": {"columns": "atom, x, y and z (Å from the defect's middle), Bader charge (e), and initial-state shift (eV; O 1s and Si 2p) from its own site in the perfect crystal, or for one of the defect's own atoms from its reference", "rows": ["F1 0.000 0.000 0.000 -0.88 –", "Si2 0.519 -1.484 0.739 +3.23 +2.13", "Si3 -1.072 0.706 -1.215 +3.23 +2.17", "O4 0.547 -2.446 -0.520 -1.60 +1.49", "O5 -1.891 1.737 -0.355 -1.61 +1.51", "O6 1.922 -1.091 1.356 -1.60 +1.44", "O7 -0.029 1.284 -2.254 -1.60 +1.54", "O8 -1.883 -0.553 -1.712 -1.60 +1.54", "O9 -0.591 -1.799 1.811 -1.60 +1.47", "O10 -0.065 1.257 3.105 -1.61 +0.75", "O11 -3.020 -1.067 1.322 -1.62 +0.78", "O12 2.978 -0.485 -1.730 -1.62 +0.70", "O13 -0.514 3.184 1.355 -1.61 +0.79", "O14 2.977 1.813 -0.471 -1.62 +0.66", "Si15 -2.054 -1.587 2.501 +3.24 +0.92", "O16 1.933 2.413 1.861 -1.61 +0.67"]}, "primitive_cell_Å": ["4.9192 0.0000 0.0000", "-2.4596 4.2602 0.0000", "0.0000 0.0000 5.4160"], "supercell_matrix": [[-2, 1, 0], [-2, -3, 0], [2, 1, 2]], "nearest_image_Å": 13}, "run_times": ["r²SCAN relaxation in VASP, with core levels and a triplet's single point (144 atoms): 1,418 s on 16 vCPUs (AMD EPYC).", "r²SCAN relaxation of the perfect cell in VASP, with core levels and Bader charges (144 atoms): 271 s on 16 vCPUs (Intel Xeon).", "r²SCAN single point in VASP, and its Bader charges in critic2, 2 runs (144 atoms): 191 to 199 s each on 16 vCPUs (AMD EPYC).", "r²SCAN single points without a core hole and with each, in VASP, from a semilocal warm-up, 3 runs (144 atoms): 248 to 600 s each on 16 vCPUs (AMD EPYC, Intel Xeon).", "HSE06 single point without a core hole, in VASP, from a semilocal warm-up, 2 runs (144 atoms): 603 to 608 s each on 16 vCPUs (AMD EPYC).", "HSE06 single point with a core hole, in VASP, from a semilocal warm-up, 4 runs (144 atoms): 779 to 1,044 s each on 16 vCPUs (AMD EPYC, Intel Xeon).", "PBEsol single points without a core hole and with each, in VASP, from a semilocal warm-up, 3 runs (144 atoms): 152 to 190 s each on 16 vCPUs (AMD EPYC).", "PBEsol single point without a core hole, in VASP, from a semilocal warm-up (144 atoms): 74 s on 16 vCPUs (Intel Xeon)."]}